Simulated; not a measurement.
{"formula": "AgCu3F9", "space_group": "P2_1/m", "property": "surface energy and work function", "of": {"face": "(0 0 1)", "terminations": ["Ag, with 2 F at 0.37 Å beneath it as cut", "F, with Cu2F at 0.23 Å beneath it as cut"]}, "method": {"name": "r²SCAN on a slab", "program": "dft", "known_error": "In our r²SCAN tests on four faces of Fe and Ni, work functions were 0.25 to 1.0 eV too low, and Fe's mean surface energy matched measurement; other magnets' are untested."}, "notes": ["The slab was started in the crystal's magnetic order, and no other was tried at the face.", "The surface stress is rough: in our test on one face of a metal, it went from 0.8 to 1.9 N/m with the mesh and the thickness.", "The moments are sizes, for each element's outermost atoms, however deep those lie. Each is within a sphere whose radius is about 0.4 of its atom's shortest bond, so a change in that bond at the face changes the value by that alone.", "The cut breaks 10.1 Ag–F (2.43 to 2.46 Å) and 10.1 Cu–F (1.96 to 1.98 Å) bonds per nm², for the two new faces together.", "The slab's two sides differ, so its energy and stress are their means, and any pair of numbers is in the order of the terminations.", "The slab is bare and stoichiometric. A learned potential (PET-OMat) chose its cut and starting positions, from which r²SCAN relaxed it, with its middle held. A reconstruction may have been missed, and no other thickness was tried.", "The remaining notes are on the crystal's structure and ground state.", "A non-collinear magnetic order, of which none was calculated, may be lower.", "Without a U, r²SCAN can turn an insulating oxide or halide with moments into a metal.", "r²SCAN can give a metal moments that are too large, or that the real one lacks, and can choose the wrong order."], "caution": "The crystal's structure or ground state is in some doubt; see the notes after the results.", "structure": {"cell": {"a": 5.288, "b": 7.487, "c": 7.912, "beta": 94.61}, "sites": [["Ag", "2e", 0.0322, 0.25, 0.4247], ["Cu", "2a", 0, 0, 0], ["Cu", "4f", 0.4661, 0.003, 0.6882], ["F", "2e", 0.0888, 0.25, 0.9907], ["F", "2e", 0.359, 0.25, 0.6618], ["F", "2e", 0.4408, 0.25, 0.3053], ["F", "4f", 0.1601, 0.5482, 0.7956], ["F", "4f", 0.2704, 0.5439, 0.4719], ["F", "4f", 0.3133, 0.5504, 0.1235]], "relaxed_in": "r²SCAN", "starting_structure": "a calculated one from the Alexandria database", "slab": {"atoms": 52, "thickness_A": 15.8, "surface_cell": {"a": 5.29, "b": 7.49, "gamma": 90.0}}}, "values": {"mean_surface_energy_J_per_m2": 0.5, "work_function_eV": [6.77, 7.48], "mean_tensile_surface_stress_averaged_over_directions_N_per_m": 0.2, "outer_atoms_move_out_from_slab_middle_A": [{"Ag": -0.7}, {"F": -0.22}], "moment_within_spheres_of_topmost_atoms_μB": [{"Cu": 1.03}, {"Cu": 0.7}], "their_moment_within_spheres_in_the_crystal_μB": [{"Cu": 1.0}, {"Cu": 1.0}]}, "ground_state": {"method": "r²SCAN", "program": "dft", "energy_above_hull_meV_per_atom": 9, "magnetic_order": "ferrimagnetic", "kind_of_order_is_decided_in_this_method": false}, "notes_on_the_results": {"notes": ["Another cut of this face gives 0.62 J/m².", "The remaining notes are on the crystal's structure and ground state.", "The magnetic order is undecided, since the lowest states are too close to rank with confidence."]}, "run_times": {"this_property": ["The learned potential PET-OMat, first guess at the structure, which DFT may not use (26 atoms): 15 s on 4 vCPUs (AMD EPYC).", "The learned potential PET-OMat, screening and relaxations of candidate slabs, 4 runs: from 73 s (at most 96 atoms, 1 face) to 3.6 min (at most 96 atoms, 10 faces) on 16 vCPUs, summing to 9.6 min.", "r²SCAN relaxation in a fixed cell, 5 runs (spin-polarised, cell with vacuum): from 4.2 min (52 atoms, 35 k-points, 7 steps) to 11 min (52 atoms, 35 k-points, 8 steps) on 16 vCPUs (Intel Xeon), summing to 38 min.", "r²SCAN single point, 8 runs (spin-polarised): from 71 s (26 atoms, 792 k-points) to 15 min (52 atoms, 77 k-points, cell with vacuum) on 16 vCPUs, summing to 44 min.", "Together these used 24 vCPU-hours.", "These runs were for 5 cuts of its faces together."]}}